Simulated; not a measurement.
{"formula": "Tb2SiCl2", "space_group": "P-3m1", "property": "point defect", "of": {"defect": "Zr on Tb's site"}, "method": {"name": "HSE06 supercell at one k-point, with the atoms held where r²SCAN+rVV10 left them after a search in PBEsol, and corrected for its size", "program": "VASP 6.6.1, with our DFT code for the band gap and the permittivities, and pydefect 0.10.1 for the correction", "known_error": "Twenty donors' levels were 0.13 eV from measured ones on average, but the eight deeper than 0.1 eV were 0.3 off and the worst 1.2; those tests had no host whose gap r²SCAN closes."}, "notes": ["Charges from +1 to −1 were calculated, in a supercell of 50 atoms whose images lie 10.7 Å apart. There, at one mean-value k-point, away from Γ, VASP relaxed ten defect structures with PBEsol, and then, with r²SCAN+rVV10, the best at each charge that the defect held. A relaxation stops, often at its first step in the second functional, once it is predicted to gain under 4 meV more in the first or 8 meV in the second, and that gain is counted. One that runs out of steps may have up to 50 meV left. The size correction (after Kumagai and Oba) uses a static permittivity of 6 to 36 by axis, from our DFT code's perturbation theory with r²SCAN. That functional gives this crystal next to no gap, so the permittivity is a rough one, from a coarse k-mesh that avoids the points of high symmetry.", "A shallow level's depth isn't the hybrid's own, since the model takes its mass and permittivity from the study in r²SCAN.", "The remaining notes are on the crystal's structure and ground state.", "Tb is calculated as trivalent, with its 4f electrons held in the core, so their moment and levels are left out. Its PAW file is pslibrary's, regenerated with an added f projector that was set by agreement with VASP."], "caution": "Some of these results are doubtful; see the notes after them.", "structure": {"cell": {"a": 4.056, "c": 9.167}, "sites": [["Tb", "2d", "1/3", "2/3", 0.1772], ["Si", "1a", 0, 0, 0], ["Cl", "2d", "1/3", "2/3", 0.6533]], "relaxed_in": "r²SCAN+rVV10", "starting_structure": "a calculated one from the Open Quantum Materials Database"}, "values": {"host_band_gap_eV": 0.19, "stable_charges": [1, 0], "transition_levels": [{"charges": "+1/0", "above_valence_band_eV": 0.19, "below_conduction_band_eV": 0.0, "kind": "shallow donor"}]}, "ground_state": {"method": "r²SCAN+rVV10", "program": "our DFT code", "energy_above_hull_meV_per_atom": 0, "magnetic_order_without_4f_moments": "none"}, "notes_on_the_results": {"notes": ["VASP then ran HSE06 on two of the defect's structures and on the perfect cell, with the atoms held. Those are the states that were stable in r²SCAN or might become so, with any other spin that lay lowest in PBEsol but that neither of the two could hold, and the hybrid hasn't tested any other charge. The valence-band top is the perfect cell's highest level, moved by r²SCAN's step from its k-point to the true top, and the gap of 0.2 eV is HSE06's by our DFT code. The 4f electrons of Tb are held in the core, so any band edge, level or trapping that they would bring is left out.", "As the Fermi level rises through the gap, the defect's charge goes from +1 to 0. (+1/0) is shallow: no deeper state of its electron was found, and a hydrogen-like model with a calculated band mass of 0.25 free-electron masses binds it by under 0.01 eV. No negative state was found to be stable in the gap.", "Counting from the valence-band top, the study from r²SCAN+rVV10's energies, in the same gap, has (+1/0) shallow, under 0.01 eV from the conduction-band bottom by a hydrogen-like model.", "At a charge of +1, it has 3 Si at 2.66 Å and 3 Cl at 2.76 Å, where Tb had 3 Cl at 2.81 Å and 3 Si at 2.85 Å, and lies 0.3 Å off the site.", "In HSE06 some of the charge is in a band at a charge of 0, so that state is left out.", "Where Zr has a partly filled d or f shell, its levels are less sure, since its structures and spins come from semilocal functionals, and a hybrid too can misplace such a shell. At a charge of −1 the extra electrons spread widely from each of the search's usual starting structures that settled in PBEsol, whose conduction band lies too low. So four distorted starting structures were relaxed again at a k-point where that band lies 0.07 eV higher. None gave a settled structure with those electrons localised in the gap. A DX centre isn't ruled out.", "These further numbers aren't settled. A state at a charge of 0 isn't counted, since some of the charge is in a band. If it is counted, then by HSE06's own states, at +1 and 0, (+1/0) lies 0.32 eV inside the conduction band. The energy of so spread an electron depends on the cell. At its one k-point, the perfect crystal's lowest empty level lies 0.59 eV above the conduction-band bottom, and the electron gains up to 0.10 eV by exchange with itself.", "With so narrow a gap in r²SCAN the bands are far from parabolic, so the band mass is rough, and so is a shallow level's depth. Only the nearest neighbours are listed, so longer bonds may be left out.", "In r²SCAN+rVV10 the crystal's bands meet or nearly do, so its step to the valence-band top is rough.", "The remaining notes are on the crystal's structure and ground state.", "The ground state's bands, in r²SCAN+rVV10, touch or overlap only slightly, and that functional can close a real gap."]}, "run_times": {"this_property": ["Our DFT code, r²SCAN single point, 2 runs (5 atoms): 5 s (72 k-points) and 11 s (882 k-points) on 4 vCPUs (Intel Xeon).", "Our DFT code, r²SCAN single point with band energies, 3 runs (5 atoms): from 5 s (196 k-points, bands at 4 k-points) to 18 s (450 k-points, bands at 207 k-points) on 4 vCPUs (Intel Xeon), summing to 30 s.", "Our DFT code, r²SCAN single point with band energies (5 atoms, 450 k-points, bands at 640 k-points): 15 s on 16 vCPUs (Intel Xeon).", "Our DFT code, HSE06 single point (5 atoms, 144 k-points): 20 s on 16 vCPUs (Intel Xeon).", "Our DFT code, HSE06 single point with band energies (5 atoms, 144 k-points, bands at 6 k-points): 51 s on 16 vCPUs (Intel Xeon).", "Our DFT code, r²SCAN DFPT permittivity and Born charges with their ground state (5 atoms, 81 k-points): 1.9 min on 4 vCPUs (Intel Xeon).", "Our DFT code, r²SCAN DFPT Γ-point phonons with their ground state (5 atoms, 81 k-points): 2.8 min on 4 vCPUs (Intel Xeon).", "pydefect, finite-size charge corrections, 10 runs: 2 to 4 s each on 4 vCPUs (AMD EPYC), summing to 31 s.", "Its runs, timed or not, include those on the perfect crystal, and the semilocal search for the defect's structures."]}}